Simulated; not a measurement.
{"formula": "LuFe2O4", "space_group": "R-3m", "property": "relaxed structure and ground state", "method": {"name": "BEEF-vdW", "program": "VASP 6.6.1", "in_general": "The crystal is relaxed with density functional theory in VASP, a plane-wave PAW code, using BEEF-vdW, a nonlocal van der Waals functional that was trained on molecules, solids and surfaces, with spin. DFT starts from a learned potential's guess (PET-MAD or PET-OMat) where that lies near the starting structure, and from the starting structure too where the guess goes far. A few collinear magnetic orders are tried wherever a moment survives, and the relaxation keeps the starting symmetry unless such an order lowers it. All this is at 0 K, for perfectly ordered crystals, without zero-point energy, spin–orbit coupling or a Hubbard U. VASP gives the energies, forces and stresses, and our own optimiser moves the atoms and the cell, with the stress corrected for the finite cutoff.", "caveats": ["The ground state's runs didn't search the filling of the open d or f shell, so a state of lower energy, perhaps with a gap, may have been missed."]}, "caution": "Some of these results are doubtful; see the notes after them.", "structure": {"cell": {"a": 3.45, "c": 25.537}, "sites": [["Lu", "3a", 0, 0, 0], ["Fe", "6c", 0, 0, 0.2134], ["O", "6c", 0, 0, 0.1272], ["O", "6c", 0, 0, 0.2917]], "relaxed_in": "BEEF-vdW", "starting_structure": "a calculated one from the Materials Project", "before_relaxation": {"space_group": "R-3m", "cell": {"a": 3.471, "c": 25.368}, "sites": [["Lu", "3a", 0, 0, 0], ["Fe", "6c", 0, 0, 0.2143], ["O", "6c", 0, 0, 0.1284], ["O", "6c", 0, 0, 0.293]]}}, "values": {"volume_Å3_per_atom": 12.53, "density_g_per_cm3": 6.64, "formation_energy_eV_per_atom": -2.055, "band_gap_eV": 0.0, "magnetic_order": "antiferromagnetic", "net_spin_moment_μB_per_formula_unit": 0.0, "largest_atomic_spin_moment_μB": 3.44}, "notes_on_the_results": {"notes": ["Relaxed LuFe₂O₄: space group R-3m, 7 atoms in the primitive cell, 12.53 Å³ per atom, 6.64 g/cm³", "Neighbours: Lu has 6 O at 2.26 Å [LuO₆ octahedron, angles 80 to 100°]. Fe has 5 O (4 at 2.00 and 1 at 2.20 Å) [FeO₅ trigonal bipyramid]. O1 has 4 Fe (3 at 2.00 and 1 at 2.20 Å). O2 has 1 Fe at 2.00 Å and 3 Lu at 2.26 Å. The shortest Fe–Fe distance is 3.11 Å, Lu–Lu 3.45 Å and Lu–Fe 3.65 Å.", "Formation energy: −2.055 eV per atom, from hcp Lu (space group P6_3/mmc), ferromagnetic bcc Fe (space group Im-3m) and O₂ molecules.", "Magnetism: undecided, since the states that were compared may fill their orbitals differently. The results here are for the one that ends lowest, which is antiferromagnetic, with no net moment. Spins are opposed in 1/3 of the Fe–Fe pairs at 3.11 Å and in 2/3 at 3.45 Å. The spins form alternating (012) layers, 2.9 Å apart. The moments within atomic spheres, whose radii are about 0.4 of each atom's shortest bond and so grow with it, are Fe ±3.44, O1 ±0.14, O2 ±0.09 μB.", "This is the lowest state found from 11 collinear starts. On the structure relaxed from parallel spins, rougher runs with fewer k-points give the states these energies in meV per Fe, by the share of Fe–Fe pairs that are opposed: 1/3 at 3.11 Å, 2/3 at 4.67 Å and 1/3 at 6.40 Å, −92; 1/3 at 3.11 Å, 2/3 at 4.67 Å and 2/3 at 6.40 Å, −92; this order (1/3 at 3.11 Å, all at 4.67 Å and 1/3 at 6.40 Å), −90; 1/3 at 3.11 Å, all at 4.67 Å and 2/3 at 6.40 Å, −89; parallel, 0; all at 3.11 Å, all at 4.67 Å and all at 6.40 Å, +36. With each relaxed and with the full k-points, this state lies 114 meV per Fe below parallel spins. The order that is lowest in the list has no final run to set against this one, so the pattern of the opposed spins is in doubt. The list leaves out further states, from −57 up.", "This order drops a symmetry axis through the Fe ions, whose partly filled d level can then take a filling of its orbitals that parallel spins may have missed. So its difference from parallel spins may not be a coupling of the spins and isn't counted as one, and the order is in doubt.", "This order strains the crystal by up to 0.8% and shifts atoms by up to 0.09 Å, which is averaged out in the structure above. Before that averaging, Fe has 5 O at 1.98 to 2.21 Å.", "Band gap (BEEF-vdW): none, as the valence and conduction bands overlap, by at least 0.12 eV. The density of states at the Fermi level, averaged over about 0.1 eV, is 0.22 per eV per atom."], "on_the_method": {"caveats": ["The order that is lowest in the list has no final run to set against this one, so the pattern of the opposed spins is in doubt.", "This order drops a symmetry axis through the Fe ions, whose partly filled d level can then take a filling of its orbitals that parallel spins may have missed. So its difference from parallel spins may not be a coupling of the spins and isn't counted as one, and the order is in doubt."]}}, "run_times": {"this_calculation": ["VASP, BEEF-vdW single point, 17 runs: from 29 s (7 atoms, 64 k-points, spin-polarised, light settings) to 9.8 min (14 atoms, 280 k-points, spin-polarised) on 16 vCPUs, summing to 42 min.", "VASP, BEEF-vdW single point, 2 runs (28 atoms, spin-polarised, light settings): 6.3 min (64 k-points) and 9.0 min (48 k-points) on 32 vCPUs.", "The learned potential PET-OMat, finite-difference Hessian to precondition DFT's relaxation, 2 runs: 7 s (7 atoms) and 8 s (14 atoms) on 4 vCPUs (Intel Xeon).", "VASP, BEEF-vdW relaxation, 2 runs (spin-polarised): 8.7 min (7 atoms, 338 k-points, 5 steps) and 37 min (14 atoms, 120 k-points, 6 steps) on 16 vCPUs (AMD EPYC).", "VASP, BEEF-vdW single point with band energies (14 atoms, 280 k-points, bands at 834 k-points, spin-polarised): 1.8 h on 16 vCPUs (AMD EPYC).", "Together these used 61 vCPU-hours."]}}